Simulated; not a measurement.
{"formula": "KSb5S8", "space_group": "Pc", "property": "relaxed structure and ground state", "method": {"name": "r²SCAN0", "program": "dft", "in_general": "The crystal is relaxed with density functional theory in a plane-wave PAW code, using r²SCAN0, a hybrid of r²SCAN with a quarter of exact exchange, with spin. DFT starts from a learned potential's guess (PET-MAD or PET-OMat) where that lies near the starting structure, and from the starting structure too where the guess goes far. A few collinear magnetic orders are tried wherever a moment survives, and the relaxation keeps the starting symmetry unless such an order lowers it. All this is at 0 K, for perfectly ordered crystals, without zero-point energy, spin–orbit coupling, a Hubbard U or long-range dispersion forces. Here r²SCAN relaxes each crystal first and searches its magnetic orders. r²SCAN0 then relaxes it again on a coarser k-mesh, and its energy is corrected to the usual mesh by the change that r²SCAN shows between the two. In HSE06, where we tested it, that leaves an error of about 2 meV per atom in an insulator, and up to 20 in a metal. Where both functionals give a crystal no moments and a gap of over 0.15 eV, and r²SCAN shows that the coarser mesh displaces its structure, that is corrected in the same way.", "caveats": ["Here k is in the reciprocal axes of the conventional cell. r²SCAN0 is meant for wide gaps. In our tests, those that it put under 5 eV were 0.8 eV too wide on average."]}, "structure": {"cell": {"a": 8.329, "b": 19.844, "c": 12.374, "beta": 131.36}, "sites": [["K", "2a", 0, 0.0532, 0], ["K", "2a", 0.0759, 0.4419, 0.2743], ["Sb", "2a", 0.0539, 0.1211, 0.7324], ["Sb", "2a", 0.2884, 0.2594, 0.2614], ["Sb", "2a", 0.3158, 0.2391, 0.5752], ["Sb", "2a", 0.4447, 0.3734, 0.0584], ["Sb", "2a", 0.4854, 0.0441, 0.4661], ["Sb", "2a", 0.5034, 0.4669, 0.7239], ["Sb", "2a", 0.7065, 0.144, 0.3209], ["Sb", "2a", 0.7121, 0.2194, 0.0156], ["Sb", "2a", 0.8947, 0.2887, 0.8284], ["Sb", "2a", 0.9493, 0.3513, 0.5443], ["S", "2a", 0.0579, 0.1637, 0.2131], ["S", "2a", 0.0665, 0.3985, 0.8588], ["S", "2a", 0.0755, 0.1063, 0.5479], ["S", "2a", 0.1109, 0.4607, 0.5652], ["S", "2a", 0.2604, 0.2806, 0.7339], ["S", "2a", 0.3245, 0.2347, 0.0912], ["S", "2a", 0.4, 0.077, 0.9489], ["S", "2a", 0.4724, 0.4079, 0.2586], ["S", "2a", 0.5378, 0.3383, 0.6181], ["S", "2a", 0.5223, 0.0365, 0.2874], ["S", "2a", 0.5406, 0.4945, 0.0542], ["S", "2a", 0.6386, 0.1973, 0.4634], ["S", "2a", 0.6599, 0.1708, 0.8174], ["S", "2a", 0.8713, 0.3236, 0.0103], ["S", "2a", 0.8577, 0.015, 0.6807], ["S", "2a", 0.9544, 0.3005, 0.3687]], "relaxed_in": "r²SCAN0", "starting_structure": "a calculated one from the Materials Project", "before_relaxation": {"space_group": "Pc", "cell": {"a": 8.375, "b": 19.658, "c": 12.339, "beta": 131.91}, "sites": [["K", "2a", 0, 0.0506, 0], ["K", "2a", 0.0701, 0.4425, 0.2672], ["Sb", "2a", 0.0694, 0.1277, 0.739], ["Sb", "2a", 0.2727, 0.2591, 0.261], ["Sb", "2a", 0.2852, 0.2284, 0.5671], ["Sb", "2a", 0.4382, 0.3729, 0.059], ["Sb", "2a", 0.4984, 0.0451, 0.4709], ["Sb", "2a", 0.4991, 0.4591, 0.72], ["Sb", "2a", 0.6744, 0.1516, 0.2994], ["Sb", "2a", 0.695, 0.2163, 0.0095], ["Sb", "2a", 0.8708, 0.2893, 0.8156], ["Sb", "2a", 0.9265, 0.3507, 0.5367], ["S", "2a", 0.0456, 0.1606, 0.2173], ["S", "2a", 0.0553, 0.4003, 0.8542], ["S", "2a", 0.0817, 0.1117, 0.5479], ["S", "2a", 0.1004, 0.459, 0.5546], ["S", "2a", 0.2536, 0.2793, 0.734], ["S", "2a", 0.3062, 0.2233, 0.0896], ["S", "2a", 0.4256, 0.0807, 0.9591], ["S", "2a", 0.4696, 0.4059, 0.2628], ["S", "2a", 0.5157, 0.341, 0.6089], ["S", "2a", 0.5184, 0.037, 0.2827], ["S", "2a", 0.5389, 0.4934, 0.0532], ["S", "2a", 0.6364, 0.1969, 0.4676], ["S", "2a", 0.6543, 0.1684, 0.8114], ["S", "2a", 0.8676, 0.3228, 0.0107], ["S", "2a", 0.8795, 0.0176, 0.6876], ["S", "2a", 0.9205, 0.2935, 0.3573]]}}, "values": {"volume_Å3_per_atom": 27.41, "density_g_per_cm3": 3.91, "formation_energy_eV_per_atom": -0.477, "band_gap_eV": 3.17, "least_direct_gap_eV": 3.19, "magnetic_order": "none"}, "notes_on_the_results": {"notes": ["Relaxed KSb₅S₈: space group Pc, 56 atoms in the primitive cell, 27.41 Å³ per atom, 3.91 g/cm³", "Neighbours: K1 has 8 S at 3.18 to 3.81 Å [1 more S at 4.18 Å]. K2 has 9 S (8 at 3.29 to 3.51 and 1 at 3.94 Å). Sb1, Sb4 and Sb7 have 4 S (3 at 2.42 to 2.55 and 1 at 3.05 to 3.18 Å) [SbS₄, with angles of 77 to 173°; more S from 3.56 Å]. Sb2 has 5 S (3 at 2.37 to 2.58 and 2 at 3.01 to 3.33 Å) [1 more S at 3.76 Å]. Sb3 has 5 S (4 at 2.44 to 2.77 and 1 at 3.19 Å) [2 more S at 3.77 to 3.84 Å]. Sb5, Sb8 and Sb10 have 4 S (3 at 2.39 to 2.49 and 1 at 3.23 to 3.31 Å) [SbS₃ trigonal pyramid; more S from 3.46 Å]. Sb6 has 4 S (3 at 2.44 to 2.56 and 1 at 2.97 Å) [SbS₄, all to one side, with angles of 78 to 163°]. Sb9 has 5 S (3 at 2.48 to 2.52 and 2 at 2.99 to 3.03 Å). S1, S2 and S16 have 2 Sb at 2.42 to 2.63 Å (90 to 102° apart) and 1 K at 3.21 to 3.44 Å. S3 has 3 Sb (1 at 2.42, 1 at 2.55 and 1 at 3.19 Å, the nearest two 102° apart) and 1 K at 3.21 Å. S4, S10, S11 and S15 have 2 Sb at 2.43 to 2.54 Å (93 to 118° apart) and 2 K at 3.29 to 3.51 Å. S5 has 3 Sb (1 at 2.44, 1 at 2.48 and 1 at 3.23 Å, the nearest two 94° apart). S6 has 4 Sb (1 at 2.37 and 3 at 3.03 to 3.08 Å). S7 has 2 Sb at 2.46 and 2.48 Å (120° apart) and 1 K at 3.81 Å. S8 has 4 Sb (2 at 2.43 to 2.56 and 2 at 3.31 to 3.33 Å, the nearest two 93° apart) and 1 K at 3.50 Å. S9 has 3 Sb (1 at 2.51, 1 at 2.52 and 1 at 2.97 Å, the nearest two 97° apart) and 1 K at 3.94 Å. S12 has 4 Sb (2 at 2.42 to 2.58 and 2 at 3.18 to 3.31 Å, the nearest two 99° apart). S13 has 3 Sb (1 at 2.39, 1 at 2.77 and 1 at 2.99 Å) and 1 K at 3.18 Å. S14 has 3 Sb (2 at 2.48 and 1 at 3.01 Å, the nearest two 99° apart) and 1 K at 3.42 Å. The shortest Sb–Sb distance is 3.59 Å and K–Sb 3.87 Å.", "DFT ends in this structure both from the starting structure and from a learned potential's guess. Those two relaxations were in r²SCAN, from whose result r²SCAN0 went on.", "Formation energy: −0.477 eV per atom, from bcc K (space group Im-3m), rhombohedral Sb (space group R-3m) and orthorhombic S₈ (space group Fddd).", "Magnetism: no moments.", "r²SCAN had relaxed the crystal to 27.13 Å³ per atom.", "Band gap (r²SCAN0): 3.17 eV, indirect, from a point near k = (0.18, 0.08, 0.28) to the zone-boundary point k = (0, 0.5, 0). The least direct gap is 3.19 eV, at a point near k = (0.33, 0, 0). On this structure r²SCAN's gap is 1.91 eV, and its least direct gap is 1.96 eV. Here k is in the reciprocal axes of the conventional cell. r²SCAN0 is meant for wide gaps. In our tests, those that it put under 5 eV were 0.8 eV too wide on average."]}, "run_times": {"this_calculation": ["The learned potential PET-MAD, first guess at the structure, which DFT may not use (56 atoms): 15 s on 4 vCPUs (Intel Xeon).", "r²SCAN single point, 4 runs (56 atoms): from 41 s (8 k-points, spin-polarised) to 66 s (24 k-points) on 16 vCPUs, summing to 3.6 min.", "r²SCAN single point (56 atoms, 4 k-points): 36 s on 4 vCPUs (Intel Xeon).", "r²SCAN relaxation, 2 runs (56 atoms): 50 s (8 k-points, 8 steps) and 62 s (6 k-points, 9 steps) on 16 vCPUs (AMD EPYC).", "r²SCAN0 relaxation (56 atoms, 4 k-points, 11 steps): 4.8 min on 32 vCPUs (AMD EPYC).", "r²SCAN single point with band energies, 3 runs (56 atoms, 8 k-points): from 38 s (bands at 17 k-points) to 72 s (bands at 37 k-points) on 16 vCPUs (AMD EPYC), summing to 2.9 min.", "r²SCAN0 single point with band energies (56 atoms, 4 k-points, bands at 3 k-points): 3.1 min on 32 vCPUs (AMD EPYC).", "Together these used 6.5 vCPU-hours."]}}